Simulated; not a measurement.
{"formula": "NaYRuH6", "space_group": "F-43m", "property": "point defect", "of": {"defect": "interstitial H"}, "method": {"name": "r²SCAN supercell at one k-point, searched from several starting structures in PBEsol, corrected for its size, and set against HSE06's band edges", "program": "VASP 6.6.1, with our DFT code for the band edges and the permittivity, and pydefect 0.10.1 for the correction", "known_error": "Hydrogen's levels were 0.07 eV from measured ones on average in eight semiconductors, though in wide gaps it came out deep where a shallow state is also seen; formation energies were 0.5 eV off for Schottky and Frenkel pairs, nearly all in halides, and a like calculation of neutral oxygen vacancies was 0.8 eV off."}, "notes": ["Charges from +1 to −1 were calculated, in a supercell of 72 atoms whose images lie 9.9 Å apart. There, at one mean-value k-point, away from Γ, VASP relaxed eleven defect structures with PBEsol, and then, with r²SCAN, the best at each charge that the defect held. A relaxation stops, often at its first step in the second functional, once it is predicted to gain under 4 meV more in the first or 8 meV in the second, and that gain is counted. One that runs out of steps may have up to 50 meV left. The size correction (after Kumagai and Oba) uses a static permittivity of 11.8.", "Only its likeliest places were calculated, so a lower one may have been missed. Only the nearest neighbours are listed, so longer bonds may be left out. In such a compound of Ru, HSE06's gap may be too wide as well as too narrow, and the levels' depths err with it. The edges' error also passes into the formation energies of charged states, and of those with a shallow or localised carrier.", "The remaining notes are on the crystal's structure and ground state.", "The gap in r²SCAN is typically 20 to 30% too narrow, by our tests."], "caution": "Some of these results are doubtful; see the notes after them.", "values": {"host_band_gap_eV": 3.95, "stable_charges": [1, -1], "transition_levels": [{"charges": "+1/-1", "above_valence_band_eV": 3.28, "below_conduction_band_eV": 0.67}], "formation_energy_with_fermi_level_at_valence_band_top_eV": {"+1": -0.85, "-1": 5.71}, "formation_energy_with_fermi_level_in_mid_gap_eV": 1.12, "growth_for_these_energies": {"favours_the_defect": "most", "chemical_potentials_from_elements_at_0_K_eV": {"H": -0.71}, "in_equilibrium_with": ["H₂ gas at 1000 K and 1 bar"]}, "opposite_growth": {"chemical_potentials_from_elements_at_0_K_eV": {"H": -0.74}, "in_equilibrium_with": ["elemental Na", "elemental Ru", "solid YH₂ from the Materials Project"], "adds_to_formation_energy_eV": 0.03}}, "structure": {"cell": {"a": 6.994}, "sites": [["Na", "4a", 0, 0, 0], ["Y", "4b", 0.5, 0.5, 0.5], ["Ru", "4c", 0.25, 0.25, 0.25], ["H", "24g", 0.0075, 0.25, 0.25]], "relaxed_in": "r²SCAN", "starting_structure": "a calculated one, made by putting other elements into a structure from the Materials Project or the Crystallography Open Database and relaxing it with the learned potential PET-OMat"}, "ground_state": {"method": "r²SCAN", "program": "our DFT code", "energy_above_hull_meV_per_atom": 0, "magnetic_order": "none"}, "notes_on_the_results": {"notes": ["Aligned by the mean electrostatic potential, HSE06's valence-band top lies 0.69 eV below r²SCAN's, and its conduction-band bottom 0.35 eV above r²SCAN's, whose gap is 2.90 eV with the supercell's settings. Unless it is said below, a deep level stays put while those edges move, so its depth changes by that edge's shift.", "The level (+1/−1) takes more than one electron at once (negative U), and there the charge 0 lies 0.26 eV higher with its electron self-trapped (and its self-interaction taken out).", "At a charge of −1, it has 6 H at 1.81 to 1.86 Å. At a charge of +1, it has 1 Ru at 1.61 Å, 2 H at 1.62 to 1.79 Å, 1 Na at 2.03 Å and 1 Y at 2.19 Å.", "These further numbers aren't settled. The distortion that traps the electron costs 0.65 eV, so that its light would peak at 2.88 eV.", "With the Fermi level at the valence-band top, the formation energy is 2.69 eV at a charge of 0. By these runs that charge is never stable.", "H₂ is taken as no richer than at 1000 K and 1 bar, and all else is at 0 K. With the Fermi level less than 0.85 eV above the valence-band top its energy is below zero, so it would form until it had pushed the Fermi level back."]}, "run_times": {"this_property": ["Our DFT code, r²SCAN single point (9 atoms, 5×5×5 k-mesh): 5 s on 4 vCPUs (Intel Xeon).", "Our DFT code, HSE06 single point with band energies (9 atoms, 5×5×5 k-mesh, bands at 3 k-points): 11 s on 16 vCPUs (Intel Xeon).", "Our DFT code, r²SCAN single point with band energies (9 atoms, 6×6×6 k-mesh, bands at 4 k-points): 8 s on 4 vCPUs (Intel Xeon).", "Our DFT code, r²SCAN DFPT Γ-point phonons, permittivity and Born charges with their ground state (9 atoms, 6×6×6 k-mesh, further k-points of its own for the field's response): 20 s on 16 vCPUs (Intel Xeon).", "pydefect, finite-size charge corrections, 14 runs: 2 to 3 s each on 4 vCPUs (AMD EPYC), summing to 30 s.", "Its runs, timed or not, include those on the perfect crystal, and any on an element, but not those behind its hull of competing phases."]}}